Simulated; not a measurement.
{"step": "Ti(NH)Cl4* → Ti(HCl)NCl3*", "face": "TiN(100)", "about": "Part of a network of reactions for the thermal atomic layer deposition of TiN on itself. The slab was cut from the crystal at rev-vdW-DF2's lattice (a = 4.230 Å), and is 6.4 Å thick, with its lowest 50% of atoms held and N and Ti outermost. In rev-vdW-DF2 it had the lowest surface energy of 6 endings with the film's own formula, of 6 low-index faces that aren't polar, each in its smallest cell. In rev-vdW-DF2's tests of this slab with Cl, CO and an adatom, a finer k-mesh than the energies' moved an energy of adsorption by up to 0.03 eV (1.4%), a wider cell (where the site was the same) by 0.010 eV (0.5%), and more held layers by 0.12 eV (6.2%), where the percentages are of those energies' mean size. Its low work function can bring the program's warning of density in the vacuum, but 7.5 Å more vacuum moved the energies of NH₃, NH₂ and Br by under 0.001 eV (0.1% of their binding). Vibrations are taken on a rigid slab, so by the reduced mass the stretch of a bond to one of its N, other than H's, can be a quarter or more too low.", "method": "Plane-wave PAW DFT in our DFT code. rev-vdW-DF2 made the structures and vibrations, from starts that learned potentials proposed, and r²SCAN+rVV10, optB88-vdW and RPBE are single points on those structures. optB88-vdW is close kin to rev-vdW-DF2, so their agreement shows little, and RPBE has no dispersion, so it binds large fragments too weakly. A star marks what is adsorbed. Each fragment is alone in its cell on a clean face, where a film that grows is crowded and rough. Energies are electronic, with no zero-point energy unless they say so. The slab is Ti48N48, with its lowest 48 atoms held, in a cell of 1.07 nm² by 25 Å, with a dipole correction. Its k-mesh is 2×2 shifted for structures and 3×3 for energies, which are extrapolated from a Gaussian smearing of 0.2 eV. Each energy had a search for lower electronic states. rev-vdW-DF2's also tested for a magnet, and the other methods have spin only where it found one. Wavenumbers are with the slab held still, so by the reduced mass the stretch of a bond to one of its atoms is too low, by up to about half where that atom is much the lighter. Reactants and products are each at their lowest found, and apart, from runs that aren't among those timed here. Atoms count as bonded within 1.22 times the sum of their covalent radii plus 0.1 Å, and hollows of different stacking aren't told apart.", "search": "The learned potential PET-MAD began 18 scans and 40 guesses with the bonds half made, and refined the lowest, which it also tried at 24 other places. Another learned potential climbed from 32 copies of the lowest tops. DFT tried 1 of the lowest paths, and a lower one may exist. Moves between sites and conformers are taken to be faster than the step. One calculator jumped between all these structures, which is the likely cause of any warning on its trajectory's energy.", "known_errors": ["Against 15 barriers of small molecules on Ru, Rh, Ir and NiAl, derived from measurements (three are those of functionals that match molecular beams, one of them RPBE), the mean absolute error was 0.41 eV (46% of the mean size) in rev-vdW-DF2, 0.50 (55%) in r²SCAN+rVV10, 0.35 (39%) in optB88-vdW and 0.16 (18%) in RPBE. On average rev-vdW-DF2 put the 7 from the gas 0.56 eV (77%) too low, the 5 splittings on the surface 0.29 eV (31%) too low and the 3 recombinations 0.28 eV (22%) too high. In rev-vdW-DF2, 29 differences between them of over 0.2 eV (0.87 on average) were 58% off, and 86% had the right sign. So rev-vdW-DF2 missed our pass mark (0.2 eV and 25%, with differences under 50% off and 85% right in sign). RPBE met it. Trends between faces are barely tested. No measured case had a halogen, a precursor or a large ligand, or was on Mo or a silicide.", "In all 26 whole reactions that were checked against tabulated enthalpies (of metal halides, carbonyls and RuO₄), all four methods put the way from the gaseous precursor to the film too far uphill, by a mean 1.6 to 1.9 eV a molecule (47% to 57% of the mean size). Their spread doesn't show this error, and how it's shared among the steps is unknown.", "A random 162 steps were searched again on PET-MAD alone, about three times as hard and from another seed. In rev-vdW-DF2 its top was over 0.1 eV lower (about 14% of a typical barrier) in 24, and that much higher in 11. Only 10 of the lower ones were converged saddles that lead to the products, and those were at most 0.5 eV lower.", "As a test of the program alone, VASP made r²SCAN+rVV10 single points on the same structures for 1099 steps of smaller fragments without spin. Its barriers differed from our DFT code's by a mean 0.004 eV (0.6% of their mean size), and by at most 0.03."], "outcome": "In DFT a rough band between a minimum of the reactants and one of the products showed no saddle above both, so the top is the highest minimum on it.", "top_above_the_reactants_eV": {"rev-vdW-DF2": 1.41, "r²SCAN+rVV10": 1.5, "optB88-vdW": 1.43, "RPBE": 1.33, "range": "0.17 eV, 12% of their mean size (0.09 eV without RPBE)"}, "reaction_energy_eV": {"rev-vdW-DF2": 1.38, "r²SCAN+rVV10": 1.48, "optB88-vdW": 1.4, "RPBE": 1.32, "range": "0.16 eV, 11% of their mean size (0.10 eV without RPBE)", "signs": "agree"}, "rates": {"about": "By transition-state theory, at kT/h over the highest in free energy of the top and the two sides, with no tunnelling, diffusion or count of equivalent paths. Where two fragments meet, a constant is per site, and is to be multiplied by both coverages. The adsorbate's atoms vibrate harmonically on a rigid slab, with imaginary modes and those under 50 cm⁻¹ raised to that, which understates the entropy of what is loosely bound.", "°C": [200, 300, 400], "forward": {"rev-vdW-DF2_zero_point_change_to_the_top_eV": -0.08, "rev-vdW-DF2_prefactor_over_the_top_at_300_°C_per_s": "1.6e+14", "log10_rate_constant_per_s": {"rev-vdW-DF2": [-0.3, 2.3, 4.1], "r²SCAN+rVV10": [-1.3, 1.5, 3.4], "optB88-vdW": [-0.5, 2.1, 4.0], "RPBE": [0.4, 2.8, 4.6], "range": [1.7, 1.3, 1.2], "range_without_RPBE": [1.0, 0.8, 0.7]}}, "backward": "In every method its free energy only falls, so it's at the theory's ceiling of kT/h, about 1e13 per s."}, "in_rev-vdW-DF2": {"apart": {"Ti(NH)Cl4*": "Ti to 1 N and 4 Ti; Cl to 1 Ti (×3); N to 1 Ti", "Ti(HCl)NCl3*": "Ti to 1 N and 4 Ti; Cl to 1 Ti (×3); N to 1 Ti"}, "along_the_path": {"before": {"eV_against_the_top_on_the_structures_mesh": -1.42, "parting_N6–H7_Å": 1.02, "forming_Cl4–H7_Å": 3.07, "bonded": "Ti to 1 N and 4 Ti; Cl to 1 Ti (×3); N to 1 Ti"}, "top": {"eV_against_the_top_on_the_structures_mesh": 0.0, "parting_N6–H7_Å": 3.6, "forming_Cl4–H7_Å": 1.3, "bonded": "Ti to 1 N and 4 Ti; Cl to 1 Ti (×3); N to 1 Ti"}, "after": {"eV_against_the_top_on_the_structures_mesh": 0.0, "parting_N6–H7_Å": 3.6, "forming_Cl4–H7_Å": 1.3, "bonded": "Ti to 1 N and 4 Ti; Cl to 1 Ti (×3); N to 1 Ti"}}, "at_the_top": {"bonds_to_the_slab_Å": {"Ti1–N(s)": [2.05], "Ti1–Ti(s)": [2.78, 3.08, 3.11, 3.24], "Cl2–Ti(s)": [2.5], "Cl3–Ti(s)": [2.46], "Cl5–Ti(s)": [2.51], "N6–Ti(s)": [1.83]}, "own_bonds_Å": {"Ti1–Cl2": 2.42, "Ti1–Cl3": 2.61, "Ti1–Cl4": 2.79, "Ti1–Cl5": 2.44, "Ti1–N6": 1.76, "Cl4–H7": 1.3}, "bader_charge_e": -1.31, "bader_charges_e": {"Ti1": 1.8, "Cl2": -0.66, "Cl3": -0.69, "Cl4": -0.27, "Cl5": -0.67, "N6": -1.13, "H7": 0.3}, "work_function_eV": {"clean": 3.17, "with_it": 4.22}, "d_band_centre_of_the_bonded_atoms_when_clean_eV": 0.79, "largest_move_of_a_slab_atom_Å": 0.38, "wavenumbers_cm-1": "45 56 83 90 105 108 114 143 173 185 194 216 229 235 271 297 315 368 630 773 2797", "structure_Å": "Ti1 0.00 0.00 2.15; Cl2 0.27 -2.38 2.46; Cl3 -2.54 -0.49 2.45; Cl4 0.02 0.01 4.94; Cl5 -0.67 2.33 2.47; N6 1.72 0.36 2.03; H7 -0.14 1.29 4.97; Ti(s) -2.37 -0.46 -0.01; Ti(s) 0.22 -2.18 -0.02; Ti(s) 1.96 0.41 0.22; Ti(s) -0.64 2.12 -0.03; N(s) -0.20 -0.03 0.12"}}, "run_times": ["a search for a fragment's poses with the learned potential PET-MAD (103 atoms): 474 s on 16 vCPUs (Intel Xeon).", "a search for a step's saddles with the learned potential PET-MAD (103 atoms): 2,390 s on 16 vCPUs (Intel Xeon).", "rev-vdW-DF2 search for a saddle and its ends in our DFT code, with the learned potential PET-MAD choosing the steps (103 atoms): 2,279 s on 16 vCPUs (Intel Xeon).", "rev-vdW-DF2 relaxation of a slab in our DFT code (96 atoms): 72 s on 16 vCPUs (Intel Xeon).", "rev-vdW-DF2 single point on a slab in our DFT code, with a search for lower electronic states, 3 runs (96 to 103 atoms): 53 to 822 s each on 16 vCPUs (AMD EPYC, Intel Xeon).", "r²SCAN+rVV10 single point on a slab in our DFT code, with a search for lower electronic states, 2 runs (96 to 103 atoms): 131 to 141 s each on 16 vCPUs (AMD EPYC).", "optB88-vdW single point on a slab in our DFT code, with a search for lower electronic states, 2 runs (96 to 103 atoms): 53 to 55 s each on 16 vCPUs (AMD EPYC).", "RPBE single point on a slab in our DFT code, with a search for lower electronic states, 2 runs (96 to 103 atoms): 51 to 125 s each on 16 vCPUs (AMD EPYC, Intel Xeon).", "searches for saddles and their ends with a learned potential, and not DFT (103 atoms): 11 s on one shared H100.", "rev-vdW-DF2 force constants of an adsorbate by finite differences in our DFT code, 2 runs (103 atoms): 308 to 468 s each on 16 vCPUs (AMD EPYC, Intel Xeon)."]}